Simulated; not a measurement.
{"formula": "Hf3Ni2Pd2As4", "space_group": "Pm", "property": "electric field gradients and quadrupole couplings", "method": {"name": "r²SCAN", "program": "our DFT code", "known_error": "In our tests on 74 crystals, 83 quadrupole couplings of various elements lay typically 10% from the measured ones, and within 25% four times in five, though small ones can be far off."}, "notes": ["The gradients are for atoms at rest. Vzz is the tensor's principal value of largest size. A coupling is the size of eQVzz/h, for the isotope's tabulated quadrupole moment Q (Stone, IAEA, INDC(NDS)-0833, 2021). A site's number counts its element's sites in the structure's order.", "Spin–orbit coupling is left out, which can move the gradients at and beside Hf. In our tests it moved some heavy elements' by next to nothing, and Bi's in Bi₂Se₃ by over half."], "caution": "Some of these results are doubtful; see the notes after them.", "structure": {"cell": {"a": 6.506, "b": 3.825, "c": 7.513, "beta": 91.24}, "sites": [["Hf", "1a", 0, 0, 0], ["Hf", "1a", 0.4947, 0, 0.1212], ["Hf", "1b", 0.5637, 0.5, 0.4983], ["Ni", "1b", 0.187, 0.5, 0.2498], ["Ni", "1b", 0.6608, 0.5, 0.8695], ["Pd", "1a", 0.3987, 0, 0.7439], ["Pd", "1a", 0.8812, 0, 0.3825], ["As", "1a", 0.2723, 0, 0.4236], ["As", "1a", 0.7946, 0, 0.7022], ["As", "1b", 0.2745, 0.5, 0.9362], ["As", "1b", 0.7865, 0.5, 0.1749]], "relaxed_in": "r²SCAN", "starting_structure": "a calculated one from the Open Quantum Materials Database"}, "values": {"sites": {"Hf1": {"Vzz_1e21_V_per_m2": -6.38, "asymmetry": 0.43, "isotope": "177Hf", "quadrupole_coupling_size_MHz": 520, "highest_NQR_line_MHz": 109}, "Hf2": {"Vzz_1e21_V_per_m2": -6.28, "asymmetry": 0.38, "isotope": "177Hf", "quadrupole_coupling_size_MHz": 512, "highest_NQR_line_MHz": 108}, "Hf3": {"Vzz_1e21_V_per_m2": 11.7, "asymmetry": 0.77, "isotope": "177Hf", "quadrupole_coupling_size_MHz": 954, "highest_NQR_line_MHz": 191}, "Ni1": {"Vzz_1e21_V_per_m2": 1.62, "asymmetry": 0.01, "isotope": "61Ni", "quadrupole_coupling_size_MHz": 6.33, "highest_NQR_line_MHz": 3.16}, "Ni2": {"Vzz_1e21_V_per_m2": 3.9, "asymmetry": 0.38, "isotope": "61Ni", "quadrupole_coupling_size_MHz": 15.3, "highest_NQR_line_MHz": 7.83}, "Pd1": {"Vzz_1e21_V_per_m2": null}, "Pd2": {"Vzz_1e21_V_per_m2": null}, "As1": {"Vzz_1e21_V_per_m2": -2.79, "asymmetry": 0.85, "Vzz_axis": "along b", "isotope": "75As", "quadrupole_coupling_size_MHz": 21.0, "highest_NQR_line_MHz": 11.7}, "As2": {"Vzz_1e21_V_per_m2": -13.3, "asymmetry": 0.99, "isotope": "75As", "quadrupole_coupling_size_MHz": 100, "highest_NQR_line_MHz": 57.6}, "As3": {"Vzz_1e21_V_per_m2": 11.8, "asymmetry": 0.31, "Vzz_axis": "towards a neighbouring Ni", "isotope": "75As", "quadrupole_coupling_size_MHz": 89.0, "highest_NQR_line_MHz": 45.2}, "As4": {"Vzz_1e21_V_per_m2": 7.33, "asymmetry": 0.19, "Vzz_axis": "towards a neighbouring Ni", "isotope": "75As", "quadrupole_coupling_size_MHz": 55.1, "highest_NQR_line_MHz": 27.7}}}, "ground_state": {"method": "r²SCAN", "program": "our DFT code", "energy_above_hull_meV_per_atom": 22, "magnetic_order": "none"}, "notes_on_the_results": {"notes": ["In 10²¹ V/m², Vzz comes out as −3.9 (asymmetry 0.23) at Pd1 and −4.57 (asymmetry 0.72) at Pd2. That isn't given as a value, since it's what is left of large parts that cancel, on which our codes have disagreed.", "By Löwdin's projections, As2's p orbital along the axis of Vzz holds 1.35 electrons, and the two across it 1.22 each on average; As3's p orbital along the axis of Vzz holds 1.21 electrons, and the two across it 1.31 each on average; As4's p orbital along the axis of Vzz holds 1.27 electrons, and the two across it 1.30 each on average. These counts move charge from anions to cations, so they compare only between sites with like neighbours, and to about 0.03 electron. In our tests an imbalance of under 0.2 electron followed the gradient poorly.", "The gradient at Ni1 and Ni2 is less sure than the known error says. In our repeats of gradients over 0.3 × 10²¹ V/m² that passed our other checks, our DFT code's and VASP's sizes differed by over a quarter at 17 of 48 sites of Ni and 12 of 44 of Ir, against 4% of all others.", "At Hf1, Hf2, Hf3, Ni1 and Ni2, a coarser mesh of k-points may change the gradient by up to a quarter, or by 0.04 × 10²¹ V/m² where it is small.", "Where the asymmetry is near 1, Vzz's sign and axis say little."]}, "run_times": {"this_property": ["Our DFT code, r²SCAN single point with electric field gradients, 2 runs (11 atoms): 33 s (480 k-points) and 54 s (1,008 k-points) on 16 vCPUs (Intel Xeon).", "Our DFT code, r²SCAN single point (11 atoms, 480 k-points): 45 s on 16 vCPUs (Intel Xeon).", "Together these used 35 vCPU-minutes."]}}